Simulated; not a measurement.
{"formula": "YTaO4", "space_group": "P2/c", "property": "point defect", "of": {"defect": "Tb on Y's site"}, "method": {"name": "HSE06 supercell at one k-point, with the atoms held where r²SCAN left them after a search in PBEsol, and corrected for its size, with the 4f electrons of Tb held in the core, as many as Tb³⁺ has", "program": "VASP 6.6.1, with our DFT code for the band gap and the permittivities, and pydefect 0.10.1 for the correction", "known_error": "This sort of defect wasn't checked systematically, but donors' levels deeper than 0.1 eV were 0.3 eV from measured ones on average, and anion vacancies' 0.5 eV; any level at which the 4f shell of Tb gains or loses an electron is missing, and so is any charge that needs one."}, "notes": ["Charges from +2 to −2 were calculated, in a supercell of 72 atoms whose images lie 9.5 Å apart. There, at one mean-value k-point, away from Γ, VASP relaxed 14 defect structures with PBEsol, and then, with r²SCAN, the best at each charge that the defect held. A relaxation stops, often at its first step in the second functional, once it is predicted to gain under 4 meV more in the first or 8 meV in the second, and that gain is counted. One that runs out of steps may have up to 50 meV left. The size correction (after Kumagai and Oba) uses a static permittivity of 13 to 21 by axis.", "An electron that might trap itself beside it wasn't sought.", "The remaining notes are on the crystal's structure and ground state.", "In a wide-gap oxide of Ti, V, Nb, Ta, Mo or W, the gap in r²SCAN is typically 0 to 15% below the measured edge of absorption, by our tests."], "caution": "Some of these results are doubtful; see the notes after them.", "structure": {"cell": {"a": 5.115, "b": 5.459, "c": 5.305, "beta": 96.46}, "sites": [["Y", "2e", 0, 0.234, 0.25], ["Ta", "2f", 0.5, 0.6947, 0.25], ["O", "4g", 0.2512, 0.0841, 0.5994], ["O", "4g", 0.2683, 0.4367, 0.9925]], "relaxed_in": "r²SCAN", "starting_structure": "a measured one from the Crystallography Open Database"}, "values": {"stable_charges": null, "transition_levels": null}, "ground_state": {"method": "r²SCAN", "program": "our DFT code", "energy_above_hull_meV_per_atom": 0, "magnetic_order": "none"}, "notes_on_the_results": {"notes": ["VASP then ran HSE06 on two of the defect's structures and on the perfect cell, with the atoms held. Those are the states that were stable in r²SCAN or might become so, and the hybrid hasn't tested any other charge. The valence-band top is the perfect cell's highest level, moved by r²SCAN's step from its k-point to the true top, and the gap of 5.7 eV is HSE06's by our DFT code. These values leave out spin–orbit coupling, which narrows the ground state's gap by 0.03 eV.", "Its levels in HSE06 aren't settled, since the study in r²SCAN, with self-interaction taken out, traps a hole on it, and the hybrid binds it less than that study does, and by under 0.6 eV if at all, on a structure from that study.", "Counting from the valence-band top, the study from r²SCAN's energies, in the same gap, has (+1/0) at 0.49 eV. That study's energy at a charge of +1 isn't plain r²SCAN's, whose self-interaction tends to spread a carrier. The trapped hole's energy is taken from its orbital, as calculated in the same structure without that carrier. Not all of that study's levels are settled.", "These further numbers aren't settled. By HSE06's own states, at +1 and 0, (+1/0) lies 0.20 eV above the valence-band top."]}, "run_times": {"this_property": ["Our DFT code, r²SCAN single point (12 atoms, 72 k-points): 7 s on 4 vCPUs (AMD EPYC).", "Our DFT code, HSE06 single point with band energies (12 atoms, 40 k-points, bands at 4 k-points): 84 s on 16 vCPUs (Intel Xeon).", "Our DFT code, r²SCAN single point with band energies (12 atoms, 126 k-points, bands at 4 k-points): 8 s on 4 vCPUs (AMD EPYC).", "Our DFT code, r²SCAN DFPT Γ-point phonons, permittivity and Born charges with their ground state (12 atoms, 72 k-points, further k-points of its own for the field's response): 16 s on 16 vCPUs (AMD EPYC).", "pydefect, finite-size charge corrections, 21 runs: 2 to 5 s each on 4 vCPUs, summing to 54 s.", "Its runs, timed or not, include those on the perfect crystal, and the semilocal search for the defect's structures."]}}